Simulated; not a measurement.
{"series": "A radical breaks one of a surface atom's bonds (the etchant: H; the surface: amorphous Si₃N₄ with 4.3 F and 4.3 NH per nm²; the site: 1; the bond: to *N (a back bond); the atom's end groups: F; the atom's bonds to the solid: 3)", "what_changes": "the atom that the radical attacks", "about": "These values are gathered from the members' own records, and the series may have further members that aren't given here. A pair of members is compared in the methods that have both. The methods disagree on it if two put it in opposite orders, each by more than any stated margin, and it's otherwise too close to tell if one is within that margin. Signs are counted likewise. A percentage is null where the mean size is within the margin. Agreement between methods doesn't show that they're right.", "quantities": [{"quantity": "the barrier from the lowest earlier minimum on the surface to the saddle, in eV"}, {"quantity": "the largest rise on the whole way from the reactants to the products, any desorption included, in eV"}, {"quantity": "the saddle's energy from the gas, in eV"}, {"quantity": "the adsorption energy, in eV", "methods_and_checks": ["Plane-wave PAW DFT on slabs in VASP 6.6.1, with no zero-point terms. A learned potential proposed the structures, r²SCAN+rVV10 converged them, and any other method is a single point on those. For five abstractions of H from silanes and germane by H or Br atoms in the gas, whose measured activation energies are 0.03 to 0.22 eV, r²SCAN+rVV10 and HSE06-D3(BJ) gave no barrier, and CCSD(T) on r²SCAN+rVV10's paths was 67% too low, so all missed our mark. The highest step of one atom's removal didn't predict the measured activation energies of eight whole etches of Si and SiO₂, and missed our mark. Three of those, all by halogens or their atoms, had a stage for which no path to a stable product was found, and the other five were off by 0.8 eV on average (about 80%). These checks, and any counts of repeated searches, are from calculations in our DFT code, another code. The quickest 26 of 28 steps that were searched afresh in both codes had the same sort of outcome, though in one a search found only a part of the path. Their r²SCAN+rVV10 barriers and other energies differed by a mean 0.018 eV (under 2%), and by at most 0.05 eV but for two reaction energies (0.13 and 0.28 eV), whose searches probably found different products. The other 2 weren't compared. RPBE has no dispersion term, so can put a state that dispersion binds, as it does a large adsorbed molecule, far too high. The methods' agreement is therefore also counted without it."], "members": [{"member": "its neighbour", "note": "Its own record lists a doubt. ", "r²SCAN+rVV10": -0.17, "HSE06-D3(BJ)": 0.03, "rev-vdW-DF2": -0.28, "RPBE": -0.01}, {"member": "the reacting one", "note": "Its own record lists a doubt.", "r²SCAN+rVV10": -0.17, "HSE06-D3(BJ)": 0.03, "rev-vdW-DF2": -0.27, "RPBE": -0.01}], "agreement": {"margin": 0.03, "all methods but RPBE": {"on_each_member's_sign": {"agree": 0, "disagree": 0, "too_close_to_tell": 2}, "on_each_pair's_order": {"agree": 0, "disagree": 0, "too_close_to_tell": 1}}, "all methods": {"on_each_member's_sign": {"agree": 0, "disagree": 0, "too_close_to_tell": 2}, "on_each_pair's_order": {"agree": 0, "disagree": 0, "too_close_to_tell": 1}}, "HSE06-D3(BJ) against r²SCAN+rVV10": {"on_each_member's_sign": {"agree": 0, "disagree": 0, "too_close_to_tell": 2}, "on_each_pair's_order": {"agree": 0, "disagree": 0, "too_close_to_tell": 1}, "mean_difference": 0.2, "mean_absolute_difference_as_percent_of_the_mean_size": 117.6, "mean_absolute_difference_in_changes_between_members_as_percent_of_their_mean_size": null}, "rev-vdW-DF2 against r²SCAN+rVV10": {"on_each_member's_sign": {"agree": 2, "disagree": 0}, "on_each_pair's_order": {"agree": 0, "disagree": 0, "too_close_to_tell": 1}, "mean_difference": -0.105, "mean_absolute_difference_as_percent_of_the_mean_size": 61.8, "mean_absolute_difference_in_changes_between_members_as_percent_of_their_mean_size": null}, "RPBE against r²SCAN+rVV10": {"on_each_member's_sign": {"agree": 0, "disagree": 0, "too_close_to_tell": 2}, "on_each_pair's_order": {"agree": 0, "disagree": 0, "too_close_to_tell": 1}, "mean_difference": 0.16, "mean_absolute_difference_as_percent_of_the_mean_size": 94.1, "mean_absolute_difference_in_changes_between_members_as_percent_of_their_mean_size": null}}}, {"quantity": "the reaction energy, in eV", "methods_and_checks": ["Plane-wave PAW DFT on slabs in VASP 6.6.1, with no zero-point terms. A learned potential proposed the structures, r²SCAN+rVV10 converged them, and any other method is a single point on those. For five abstractions of H from silanes and germane by H or Br atoms in the gas, whose measured activation energies are 0.03 to 0.22 eV, r²SCAN+rVV10 and HSE06-D3(BJ) gave no barrier, and CCSD(T) on r²SCAN+rVV10's paths was 67% too low, so all missed our mark. The highest step of one atom's removal didn't predict the measured activation energies of eight whole etches of Si and SiO₂, and missed our mark. Three of those, all by halogens or their atoms, had a stage for which no path to a stable product was found, and the other five were off by 0.8 eV on average (about 80%). These checks, and any counts of repeated searches, are from calculations in our DFT code, another code. The quickest 26 of 28 steps that were searched afresh in both codes had the same sort of outcome, though in one a search found only a part of the path. Their r²SCAN+rVV10 barriers and other energies differed by a mean 0.018 eV (under 2%), and by at most 0.05 eV but for two reaction energies (0.13 and 0.28 eV), whose searches probably found different products. The other 2 weren't compared. RPBE has no dispersion term, so can put a state that dispersion binds, as it does a large adsorbed molecule, far too high. The methods' agreement is therefore also counted without it."], "members": [{"member": "its neighbour", "note": "Its own record lists a doubt. It's to the lowest product found, which is at another bond or site than the path. The path's own is +1.10 eV in r²SCAN+rVV10.", "r²SCAN+rVV10": -1.05, "HSE06-D3(BJ)": -0.97, "rev-vdW-DF2": -1.09, "RPBE": -0.99}, {"member": "the reacting one", "note": "Its own record lists a doubt.", "r²SCAN+rVV10": -0.61, "HSE06-D3(BJ)": -0.4, "rev-vdW-DF2": -0.67, "RPBE": -0.63}], "agreement": {"margin": 0.03, "all methods but RPBE": {"on_each_member's_sign": {"agree": 2, "disagree": 0}, "on_each_pair's_order": {"agree": 1, "disagree": 0}}, "all methods": {"on_each_member's_sign": {"agree": 2, "disagree": 0}, "on_each_pair's_order": {"agree": 1, "disagree": 0}}, "HSE06-D3(BJ) against r²SCAN+rVV10": {"on_each_member's_sign": {"agree": 2, "disagree": 0}, "on_each_pair's_order": {"agree": 1, "disagree": 0}, "mean_difference": 0.145, "mean_absolute_difference_as_percent_of_the_mean_size": 17.5, "mean_absolute_difference_in_changes_between_members_as_percent_of_their_mean_size": 29.5}, "rev-vdW-DF2 against r²SCAN+rVV10": {"on_each_member's_sign": {"agree": 2, "disagree": 0}, "on_each_pair's_order": {"agree": 1, "disagree": 0}, "mean_difference": -0.05, "mean_absolute_difference_as_percent_of_the_mean_size": 6.0, "mean_absolute_difference_in_changes_between_members_as_percent_of_their_mean_size": 4.5}, "RPBE against r²SCAN+rVV10": {"on_each_member's_sign": {"agree": 2, "disagree": 0}, "on_each_pair's_order": {"agree": 1, "disagree": 0}, "mean_difference": 0.02, "mean_absolute_difference_as_percent_of_the_mean_size": 4.8, "mean_absolute_difference_in_changes_between_members_as_percent_of_their_mean_size": 18.2}}}]}